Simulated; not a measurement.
{"formula": "SrCaMg2Sn2", "space_group": "P-3m1", "property": "optical response and colour of a metal", "method": {"name": "r²SCAN", "program": "dft", "known_error": "In our tests on 21 metals, its reflectance near 633 nm missed the measured one by 4 percentage points in the median, but by 19 to 28 in copper, TiN and AuAl₂, and in an earlier test by 38 in VN."}, "notes": ["The spectrum is that of independent particles, without local fields or spin–orbit coupling. The free electrons' damping isn't calculated, but taken as 0.1 eV. The transitions between bands are smeared by 0.1 eV, and their lifetimes, which would smooth peaks and dips, are left out.", "A reflectance is a flat surface's at normal incidence, and the colour is that of its mirror reflection in daylight. They and ε are means over polarisations. The film is free-standing and has that mean ε, and the sunlight is AM1.5G. The sphere is far smaller than the wavelength, and a value for a range is a mean over photon energy. The dip is the lowest clear local minimum from 390 to 750 nm, and its place is only rough.", "The lowest plasmon is taken as the first energy at which ε₁ rises through zero with an ε₂ under 2, or under 5 if that zero is sharp. The strongest peak of energy loss can lie far higher. Over 8 eV ε₁ often grazes zero, so the plasmon can be many eV wide, and another zero could have counted. Its energy hasn't been tested against measurement."], "values": {"unscreened_plasma_energy_of_free_electrons_eV": 2.08, "polarisation_of_plasmon_and_onset": "none, as they are those of the mean ε", "lowest_plasmon_eV": 11.62, "interband_onset_eV": 0.54, "reflectance_percent": {"450 nm": 52, "550 nm": 57, "633 nm": 53, "650 nm": 53}, "permittivity_at_633_nm": {"ε1": 13, "ε2": 26}, "dip_in_reflectance": {"wavelength_nm": 410, "reflectance_percent": 50}, "interband_ε2": {"0.5 eV": 0.73, "0.75 eV": 3.0, "1 eV": 3.6, "1.25 eV": 6.9, "1.5 eV": 12, "2 eV": 26, "3 eV": 15, "5 eV": 4.8}, "colour_CIELAB": {"L*": 80, "a*": -4, "b*": 4, "C*": 5}, "sunlight_absorbed_by_an_opaque_piece_percent": 52, "daylight_through_a_10_nm_film_percent": 17, "width_of_hyperbolic_range_eV": 0.0, "absorption_of_a_small_sphere_in_water_um2_per_um3": {"400 to 700 nm": 13, "700 to 1350 nm": 1.8}, "mean_interband_ε2_from_800_to_2500_nm": 5.3}, "structure": {"cell": {"a": 4.942, "c": 8.063}, "sites": [["Sr", "1a", 0, 0, 0], ["Ca", "1b", 0, 0, 0.5], ["Mg", "2d", "1/3", "2/3", 0.3095], ["Sn", "2d", "1/3", "2/3", 0.7322]], "relaxed_in": "r²SCAN", "starting_structure": "a calculated one from the Alexandria database"}, "ground_state": {"method": "r²SCAN", "program": "dft", "energy_above_hull_meV_per_atom": 51, "magnetic_order": "none"}, "notes_on_the_results": {"notes": ["The mean ε₁ first rises through zero at 0.46 eV, but with an ε₂ of 4.8 that is too damped to count as a plasmon. With such a loss a zero counts only if its width is under a fifth of its energy, and this one's width is 0.11 eV, which depends on the assumed damping. The lowest zero that is sharp, or has little loss, is the plasmon at 11.62 eV.", "Up to 8 eV, the mean ε₂ of the transitions between bands has a local peak of 27 at 2.2 eV. It first reaches 1 at 0.54 eV. A clear window, in which it stays under 1 just above the plasmon, is looked for only where the plasmon lies under 5 eV.", "At 633 nm, depending on the polarisation, it reflects 50% across c and 59% along c, a contrast of 9 points.", "The absorption of a small sphere of it in water has no strong, clear peak between 0.5 and 5 eV, but rises to 107 μm² per μm³ by 5 eV. The sphere's plasmon needs ε₁ near −3.5 and a small ε₂.", "From 2.60 eV to 3.14 eV, ε₁ is negative for one polarisation and positive for another, and that is the widest of several such stretches. But to count as hyperbolic it has to be larger in size than ε₂ in both, and no such range is 0.05 eV wide. Within that stretch it comes nearest at 2.76 eV, where ε is 1.5 + 17i across c and −5.1 + 12i along c."]}, "run_times": {"this_property": ["r²SCAN single point with independent-particle optics (6 atoms, 450 k-points, 92 bands, k·p interpolation between the k-points): 73 s on 4 vCPUs (Intel Xeon)."]}}